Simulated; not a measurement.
{"fragment": "Al(N(CH3)2)(CH3)", "formula": "AlC3H9N", "face": "γ-TiAl(110)", "about": "Part of a network of reactions for the thermal atomic layer deposition of TiAl on itself. The slab was cut from the crystal at rev-vdW-DF2's lattice (a = 2.808, c = 4.064 Å), and is 8.4 Å thick, with its lowest 57% of atoms held and Al outermost. Its indices are those of the usual four-atom cell, whose a is √2 times that one. In rev-vdW-DF2 it had the lowest surface energy, by only 1 to 3%, of 8 endings of 5 low-index faces that aren't polar, each in its smallest cell, at chemical potentials midway between those of the film's equilibria with its two neighbouring solids. In rev-vdW-DF2's tests of this slab with Cl, CO and an adatom, a finer k-mesh than the energies' moved an energy of adsorption by up to 0.02 eV (1.3%), a wider cell (where the site was the same) by 0.02 eV (1.4%), and more held layers by 0.09 eV (6.0%), where the percentages are of those energies' mean size. The film is taken to be this form of the crystal, though it may grow in another, or be amorphous. The clean slab has no moment in rev-vdW-DF2, but r²SCAN+rVV10 has a magnetic state that is 5 meV an atom lower, which isn't used.", "method": "Plane-wave PAW DFT. rev-vdW-DF2 made the structures and vibrations, from starts that learned potentials proposed, and r²SCAN+rVV10, optB88-vdW and RPBE are single points on those structures. optB88-vdW is close kin to rev-vdW-DF2, so their agreement shows little, and RPBE has no dispersion, so it binds large fragments too weakly. A star marks what is adsorbed. Each fragment is alone in its cell on a clean face, where a film that grows is crowded and rough. Energies are electronic, with no zero-point energy unless they say so. The slab is Al48Ti36, with its lowest 48 atoms held, in a cell of 1.37 nm² by 25 Å, with a dipole correction. Its k-mesh is 2×2 shifted for structures and 3×3 for energies, which are extrapolated from a Gaussian smearing of 0.2 eV. Each energy had a search for lower electronic states. rev-vdW-DF2's also tested for a magnet, and the other methods have spin only where it found one. Free molecules and solids were relaxed in rev-vdW-DF2 too, in cells and meshes of their own, and each method has one cutoff for them and the slab. Atoms count as bonded within 1.22 times the sum of their covalent radii plus 0.1 Å, and hollows of different stacking aren't told apart. Wavenumbers are with the slab held still, so by the reduced mass the stretch of a bond to one of its atoms is too low, by up to about half where that atom is much the lighter.", "search": "The learned potential PET-MAD relaxed 112 starts, which were made by docking it at random sites. It then tried 96 changes to the lowest. Another learned potential relaxed 144 more starts. DFT relaxed 1 of the proposed structures.", "known_errors": ["Against 9 binding energies of H, O and small molecules on Ru, Rh and Ir, derived from measurements, the mean absolute error was 0.33 eV (29% of the mean size) in rev-vdW-DF2, 0.49 (43%) in r²SCAN+rVV10, 0.33 (29%) in optB88-vdW and 0.29 (25%) in RPBE. In rev-vdW-DF2, all of them were too strong. RPBE's error is mostly that of NH₃ and two alkanes, which it binds too weakly or not at all. In rev-vdW-DF2, 7 differences between them of over 0.2 eV (0.61 on average) were 25% off, and 100% had the right sign. So rev-vdW-DF2 missed our pass mark (0.2 eV and 25%, with differences under 50% off and 85% right in sign). Trends between faces are barely tested. No measured case had a halogen, a precursor or a large ligand, or was on Mo or a compound.", "In all 26 whole reactions that were checked against tabulated enthalpies (of metal halides, carbonyls and RuO₄), all four methods put the way from the gaseous precursor to the film too far uphill, by a mean 1.6 to 1.9 eV a molecule (47% to 57% of the mean size). Their spread doesn't show this error, and how it's shared among the steps is unknown.", "A random 75 early fragments were searched again, about three times as hard and from another seed. In rev-vdW-DF2 that found a state over 0.1 eV lower (3% of a mean formation energy) in 6 of them, by at most 0.8 eV. The larger ones among them had had about 50 to 65 starts on PET-MAD, where later ones have 112."], "formation_energy_eV": {"reaction": "Al(solid) + 3 CH4(g) + NH3(g) → Al(N(CH3)2)(CH3)* + 3 H2(g)", "rev-vdW-DF2": 0.44, "r²SCAN+rVV10": 0.59, "optB88-vdW": 0.25, "RPBE": 1.74, "range": "1.49 eV, 197% of their mean size (0.34 eV without RPBE)", "signs": "agree"}, "in_rev-vdW-DF2": {"bonded": "Al to 4 Al and 1 Ti; N to 1 Al", "bonds_to_the_slab_Å": {"Al1–Ti(s)": [2.71], "Al1–Al(s)": [2.79, 2.85, 2.96, 3.01], "N10–Al(s)": [1.99]}, "own_bonds_Å": {"Al1–C2": 1.99, "Al1–N10": 2.01, "C6–N10": 1.48, "N10–C11": 1.48}, "bader_charge_e": -0.47, "bader_charges_e": {"Al1": 1.19, "C2": -0.7, "C6": 0.3, "N10": -1.51, "C11": 0.29}, "work_function_eV": {"clean": 4.29, "with_it": 3.96}, "d_band_centre_of_the_bonded_atoms_when_clean_eV": 1.13, "largest_move_of_a_slab_atom_Å": 0.22, "structure_Å": "Al1 0.00 0.00 1.43; C2 0.77 -0.77 3.09; H3 0.01 -1.35 3.63; H4 1.13 0.02 3.77; H5 1.63 -1.44 2.91; C6 -2.46 0.57 2.94; H7 -2.02 0.29 3.91; H8 -2.86 -0.33 2.45; H9 -3.31 1.25 3.12; N10 -1.46 1.22 2.08; C11 -0.93 2.41 2.78; H12 -0.50 2.13 3.75; H13 -1.74 3.15 2.96; H14 -0.15 2.90 2.17; Ti(s) 0.09 0.01 -1.28; Al(s) 2.23 -1.39 -0.04; Al(s) -1.97 -1.42 -0.05; Al(s) 2.19 1.40 0.01; Al(s) -2.02 1.46 0.18"}, "run_times": ["a search for a fragment's poses with the learned potential PET-MAD (98 atoms): 858 s on 16 vCPUs (AMD EPYC).", "relaxations with a learned potential, and not DFT (98 atoms): 31 s on one shared H100.", "rev-vdW-DF2 relaxation of a slab, 2 runs (84 to 98 atoms): 24 to 145 s each on 16 vCPUs (AMD EPYC).", "rev-vdW-DF2 single point on a slab, with a search for lower electronic states, 3 runs (84 to 98 atoms): 22 to 432 s each on 16 vCPUs (AMD EPYC).", "r²SCAN+rVV10 single point on a slab, with a search for lower electronic states, 2 runs (84 to 98 atoms): 85 to 108 s each on 16 vCPUs (AMD EPYC).", "optB88-vdW single point on a slab, with a search for lower electronic states, 2 runs (84 to 98 atoms): 35 to 43 s each on 16 vCPUs (AMD EPYC).", "RPBE single point on a slab, with a search for lower electronic states, 2 runs (84 to 98 atoms): 26 to 37 s each on 16 vCPUs (AMD EPYC).", "rev-vdW-DF2 force constants of an adsorbate by finite differences in the DFT code, 3 runs (98 atoms): 317 to 734 s each on 16 vCPUs (AMD EPYC, Intel Xeon)."]}